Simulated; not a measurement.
{"formula": "Ti3Pd2Pt", "space_group": "P4/mmm", "property": "magnetic moments under pressure", "method": {"name": "r²SCAN, from cells of slightly less and more volume with the shape and atoms relaxed, at 0 K", "program": "dft", "known_error": "In our tests of r²SCAN on three strongly magnetic metals, the net moment's fall with pressure was within 12% of the measured one in two of them, but three times too small in YFe₂, and in 29 crystals whose d ln m/d ln V was 1 or more, another meta-GGA found no magnetic order in half, and typically differed by a factor of two in the rest."}, "notes": ["The values leave out spin–orbit coupling.", "The remaining notes are on the crystal's structure and ground state.", "r²SCAN can give a metal moments that are too large, or that the real one lacks, and can choose the wrong order."], "caution": "The crystal's structure or ground state is in some doubt; see the notes after the results.", "structure": {"cell": {"a": 2.826, "c": 11.581}, "sites": [["Ti", "1a", 0, 0, 0], ["Ti", "2g", 0, 0, 0.3343], ["Pd", "2h", 0.5, 0.5, 0.1659], ["Pt", "1d", 0.5, 0.5, 0.5]], "relaxed_in": "r²SCAN", "starting_structure": "a calculated one from the Alexandria database"}, "values": {"log_moment_slope_with_log_volume": 0.99, "hydrostatic_bulk_modulus_GPa": 178}, "ground_state": {"method": "r²SCAN", "program": "dft", "energy_above_hull_meV_per_atom": 37, "magnetic_order": "antiferromagnetic", "kind_of_order_is_decided_in_this_method": false}, "notes_on_the_results": {"notes": ["With 2% less and more volume (steps of 0.02 in ln V), and the shape and atoms relaxed, in the same magnetic order, the pressure changes by +3.72 and −3.38 GPa, which is a bulk modulus of 178 GPa. Each 1% of volume changes a by 0.36% and c by 0.28%.", "The integral of the spin density's size, which is 0.41 μB per atom, changes by −1.93% when squeezed and by +2.04% when stretched, so d ln m/d ln V is 0.99.", "The remaining notes are on the crystal's structure and ground state.", "The magnetic order is undecided, since the lowest states are too close to rank with confidence."]}, "run_times": {"this_property": ["r²SCAN relaxation in a fixed cell, 7 runs (12 atoms, 676 k-points, spin-polarised): from 24 s (1 step) to 70 s (3 steps) on 16 vCPUs, summing to 4.8 min."]}}